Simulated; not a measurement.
{"formula": "AlZr4Se8", "space_group": "F-43m", "property": "Bader charges", "method": {"name": "r²SCAN, with Bader's analysis of the density", "program": "our DFT code", "known_error": "In our tests on over 100 crystals, our DFT code's and VASP's mean charges of an element differed by 0.01 e in the median, and by about 0.3 e at most, in perchlorates, where our DFT code's match a calculation with all the electrons."}, "notes": ["Sites are numbered by element in the order of the structure's list, and are given only where an element's atoms differ by 0.05 e or more.", "A Bader charge is not an oxidation state: in a salt it's usually smaller, and in an alloy it also counts how the atoms share the space.", "Our own script averages the atoms' charges, and gives any maximum of the density on a bond between two like atoms of a non-metal or metalloid to those atoms.", "Electrons between the atoms, as in an electride, count as an atom's unless the density has a maximum there."], "values": {"mean_charges_e": {"Al": 2.2, "Zr": 1.85, "Se": -1.2}, "charges_of_unlike_sites_e": {"Se1": -1.32, "Se2": -1.08}, "mean_basin_volumes_Å3": {"Al": 6.9, "Zr": 14.2, "Se": 31.9}}, "structure": {"cell": {"a": 10.844}, "sites": [["Al", "4a", 0, 0, 0], ["Zr", "16e", 0.3888, 0.3888, 0.3888], ["Se", "16e", 0.1288, 0.1288, 0.1288], ["Se", "16e", 0.6315, 0.6315, 0.6315]], "relaxed_in": "r²SCAN", "starting_structure": "a calculated one, made by putting other elements into a structure from the Materials Project or the Crystallography Open Database and relaxing it with the learned potential PET-OMat"}, "ground_state": {"method": "r²SCAN", "program": "our DFT code", "energy_above_hull_meV_per_atom": 25, "magnetic_order": "none"}, "run_times": {"this_property": ["Our DFT code, r²SCAN single point with Bader charges (13 atoms, 7×7×7 k-mesh): 39 s on 4 vCPUs (AMD EPYC)."]}}